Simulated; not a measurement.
{"formula": "Zr11Ni4Au9", "space_group": "Cmmm", "property": "Bader charges", "method": {"name": "r²SCAN, with Bader's analysis of the density", "program": "our DFT code", "known_error": "In our tests on over 100 crystals, our DFT code's and VASP's mean charges of an element differed by 0.01 e in the median, and by about 0.3 e at most, in perchlorates, where our DFT code's match a calculation with all the electrons."}, "notes": ["Sites are numbered by element in the order of the structure's list, and are given only where an element's atoms differ by 0.05 e or more.", "A Bader charge is not an oxidation state: in a salt it's usually smaller, and in an alloy it also counts how the atoms share the space.", "Our own script averages the atoms' charges, and gives any maximum of the density on a bond between two like atoms of a non-metal or metalloid to those atoms.", "Electrons between the atoms, as in an electride, count as an atom's unless the density has a maximum there.", "The values leave out spin–orbit coupling.", "The remaining notes are on the crystal's structure and ground state.", "r²SCAN can give a metal moments that are too large, or that the real one lacks, and can choose the wrong order."], "caution": "The crystal's structure or ground state is in some doubt; see the notes after the results.", "values": {"mean_charges_e": {"Zr": 1.58, "Ni": -1.07, "Au": -1.46}, "charges_of_unlike_sites_e": {"Zr1": 1.62, "Zr2": 1.69, "Zr3": 1.34, "Zr4": 1.68, "Zr5": 1.59, "Au1": -1.25, "Au2": -1.46, "Au3": -1.51}, "mean_basin_volumes_Å3": {"Zr": 14.3, "Ni": 15.7, "Au": 24.4}}, "structure": {"cell": {"a": 13.203, "b": 20.198, "c": 3.302}, "sites": [["Zr", "2a", 0, 0, 0], ["Zr", "4g", 0.3039, 0, 0], ["Zr", "4i", 0, 0.1651, 0], ["Zr", "4i", 0, 0.3704, 0], ["Zr", "8p", 0.2384, 0.169, 0], ["Ni", "8q", 0.1494, 0.4015, 0.5], ["Au", "2c", 0.5, 0, 0.5], ["Au", "8q", 0.1092, 0.268, 0.5], ["Au", "8q", 0.1467, 0.0709, 0.5]], "relaxed_in": "r²SCAN", "starting_structure": "a calculated one from the Alexandria database"}, "ground_state": {"method": "r²SCAN", "program": "our DFT code", "energy_above_hull_meV_per_atom": 9, "magnetic_order": "antiferromagnetic", "kind_of_order_is_decided_in_this_method": false}, "notes_on_the_results": {"notes": ["The remaining notes are on the crystal's structure and ground state.", "The magnetic order is undecided, since the lowest states are too close to rank with confidence."]}, "run_times": {"this_property": ["Our DFT code, r²SCAN single point with Bader charges (48 atoms, 104 k-points, spin-polarised): 11 min on 16 vCPUs (Intel Xeon)."]}}